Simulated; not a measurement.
{"formula": "Na2Mn3O7", "space_group": "P-1", "property": "relaxed structure and formation energy", "method": {"name": "r²SCAN+U (U = 1.7 eV on Mn)", "program": "dft", "known_error": "On oxides and halides with a U in our tests, it missed measured formation enthalpies by 0.03 eV per atom and volumes by 1% on average. Its competing phases and elements may have used any of our builds. Put on one zero, their energies agreed within 0.13 meV per atom in nine of ten, but about one magnetic run in fifty ended in another state."}, "notes": ["A learned potential took the relaxation's first steps, and DFT finished it. No distortion of lower symmetry was looked for, except any that an order of spins or orbitals brings, so the crystal may be unstable against one.", "The hull is built from a list of measured and predicted phases of these elements, in the same method. Most of those were relaxed by a learned potential and then loosely by DFT, which in a few left the potential's cell as it was.", "The energies of the metals with a U, and of O₂, F₂ and Cl₂, each have a shift that is fitted to measured formation enthalpies.", "A label such as Na1 counts that element's sites, in the structure's order.", "The formation energy is relative to bcc Na, Mn's fitted energy and O₂'s fitted energy.", "Our list of phases has no other structure of this formula, so none was compared.", "In our tests on oxides, the gap in r²SCAN with a U missed measured ones by 0.5 eV on average, and was about as often too wide as too narrow.", "r²SCAN+U can choose the wrong magnetic order, or give one to a crystal that really has none."], "caution": "Some of these results are doubtful; see the notes after them.", "structure": {"cell": {"a": 6.7, "b": 6.739, "c": 7.552, "alpha": 103.6, "beta": 109.24, "gamma": 111.29}, "sites": [["Na", "2i", 0.1637, 0.1721, 0.4362], ["Na", "2i", 0.2387, 0.3139, 0.0225], ["Mn", "2i", 0.1423, 0.6399, 0.4193], ["Mn", "2i", 0.2793, 0.7808, 0.8584], ["Mn", "2i", 0.4232, 0.9206, 0.279], ["O", "2i", 0.0469, 0.356, 0.2216], ["O", "2i", 0.1132, 0.8006, 0.2536], ["O", "2i", 0.1894, 0.5105, 0.6337], ["O", "2i", 0.2372, 0.9144, 0.6529], ["O", "2i", 0.3703, 0.6816, 0.0635], ["O", "2i", 0.3771, 0.0563, 0.0855], ["O", "2i", 0.4714, 0.7927, 0.4815]], "relaxed_in": "r²SCAN+U (U = 1.7 eV on Mn)", "before_relaxation": {"source": "a calculated one from the Materials Project", "space_group": "P-1", "cell": {"a": 6.687, "b": 6.705, "c": 7.527, "alpha": 103.44, "beta": 109.4, "gamma": 111.28}, "sites": [["Na", "2i", 0.1642, 0.1731, 0.4375], ["Na", "2i", 0.2374, 0.3124, 0.0232], ["Mn", "2i", 0.1423, 0.6404, 0.4193], ["Mn", "2i", 0.2791, 0.7806, 0.8582], ["Mn", "2i", 0.4231, 0.9207, 0.2788], ["O", "2i", 0.0472, 0.3559, 0.2218], ["O", "2i", 0.1128, 0.8016, 0.2531], ["O", "2i", 0.1901, 0.5102, 0.6342], ["O", "2i", 0.2369, 0.9157, 0.6526], ["O", "2i", 0.3696, 0.6804, 0.0637], ["O", "2i", 0.377, 0.0571, 0.0851], ["O", "2i", 0.4713, 0.7919, 0.4819]]}}, "values": {"formation_energy_eV_per_atom": -1.953, "energy_above_hull_meV_per_atom": 0, "band_gap_eV": 2.09, "gap_is_direct": false, "least_direct_gap_eV": 2.12, "density_g_per_cm3": 3.91, "volume_Å3_per_atom": 11.44, "magnetic_order": "ferromagnetic", "kind_of_order_is_decided_in_this_method": false, "net_moment_μB_per_formula_unit": 9.0, "dimensions_of_bonding": 3, "is_polar": false, "nearest_neighbours_Å": {"Mn–O": 1.83, "Na–O": 2.21}, "neighbours": {"Na1": "6 O (5 at 2.22 to 2.39 and 1 at 2.71 Å)", "Na2": "5 O (4 at 2.21 to 2.32 and 1 at 2.89 Å) [3 more O at 3.39 to 3.46 Å]", "Mn1, Mn2 and Mn3": "6 O at 1.83 to 2.01 Å [MnO₆ octahedron, angles 81 to 99°]", "O1 and O2": "2 Mn at 1.84 to 1.86 Å (99° apart) and 2 Na at 2.28 to 2.39 Å", "O3, O6 and O7": "3 Mn at 1.89 to 2.01 Å and 1 Na at 2.22 to 2.32 Å", "O4": "3 Mn (2 at 1.95 and 1 at 1.96 Å) and 2 Na at 2.34 and 2.71 Å", "O5": "2 Mn at 1.83 and 1.84 Å (99° apart) and 2 Na at 2.21 and 2.89 Å"}, "shortest_distances_of_other_pairs_Å": {"Mn–Mn": 2.8, "Na–Mn": 3.12, "Na–Na": 3.14}, "lowest_mixture_of_other_formulas": [{"formula": "NaMn6O12", "space_group": "C2/m", "share_of_atoms": 0.576, "formation_energy_eV_per_atom": -1.916, "structure_is_by_analogy": true}, {"formula": "Na2MnO3", "space_group": "C2/m", "share_of_atoms": 0.409, "formation_energy_eV_per_atom": -1.938, "structure_is_from": "the Materials Project"}, {"formula": "O2", "share_of_atoms": 0.015}], "energy_above_that_mixture_meV_per_atom": -57}, "measured": ["Measured: volume 11.43 Å³/atom (diffraction)."], "notes_on_the_results": {"notes": ["Through its 6 O, Na1 shares edges with 1 Na and 6 Mn, and corners with 2 Na (Na–O–Na 96 to 101°) and 4 Mn. Through its 5 O, Na2 shares edges with 1 Na and 1 Mn, and corners with 2 Na (Na–O–Na 96 to 101°) and 9 Mn. Through its 6 O, Mn1 shares edges with 3 Na and 5 Mn, and corners with 3 Na. Through their 6 O, Mn2 and Mn3 each share edges with 2 Na and 5 Mn, and corners with 5 Na.", "The relaxed crystal is itself among the listed phases, one from the Materials Project, and the Materials Project or the COD lists a sample in its space group.", "The magnetic order is undecided, since the lowest states are too close to rank with confidence.", "The gap depends on the order: in r²SCAN+U and on the same k-points, another state, with opposed spins and no net moment, has a gap that is 0.09 eV wider.", "Occupations of the d shells' natural orbitals, out of 1 for each spin, with U = 1.7 eV on Mn: Mn1, majority 0.99 × 3, 0.51, 0.49 and minority 0.32 × 2, 0.15, 0.11, 0.10; Mn2, majority 0.99 × 3, 0.51, 0.48 and minority 0.32 × 2, 0.16, 0.11, 0.10; Mn3, majority 0.99 × 3, 0.50, 0.48 and minority 0.32 × 2, 0.16, 0.11 × 2.", "The band gap is indirect, from the zone-boundary point k = (0.5, 0, −0.5) to a point near k = (0.25, −0.13, 0.29). Both edges of the gap belong to the majority spin. The least direct gap within one spin lies at a point near k = (0.22, −0.12, 0.35). Here k is in the reciprocal axes of the conventional cell."]}, "run_times": {"relaxation_and_ground_state": ["The learned potential PET-OMat, first guess at the structure, which DFT may not use (24 atoms): 10 s on 4 vCPUs (AMD EPYC).", "r²SCAN+U single point, 53 runs (spin-polarised): from 8 s (24 atoms, 36 k-points, light settings) to 70 s (48 atoms, 90 k-points) on 16 vCPUs, summing to 17 min.", "r²SCAN+U single point (24 atoms, 36 k-points, light settings): 14 s on 4 vCPUs (AMD EPYC).", "r²SCAN+U relaxation, 5 runs (spin-polarised): from 23 s (24 atoms, 36 k-points, 7 steps) to 57 s (96 atoms, 12 k-points, 4 steps) on 16 vCPUs (AMD EPYC), summing to 3.0 min.", "r²SCAN+U single point with band energies, 3 runs (24 atoms, 180 k-points, spin-polarised): from 48 s (bands at 98 k-points) to 49 s (bands at 60 k-points) on 16 vCPUs (AMD EPYC), summing to 2.4 min.", "Together these used 5.9 vCPU-hours."]}}